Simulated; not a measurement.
{"formula": "Ba2PdPt3Ge4", "space_group": "P-4m2", "property": "plasma frequency and Fermi velocity", "method": {"name": "r²SCAN", "program": "The DFT code and BoltzTraP2 26.3.1", "known_error": "In our tests on 28 metals, its plasma frequencies missed the measured ones by 13% in the median and were mostly too high, most of all in the magnets Fe and FeSn, at 1.7 and 2.6 times the measured."}, "notes": ["BoltzTraP2 interpolated the bands from 252 irreducible k-points. The sums over the Fermi surface are at 300 K, without spin–orbit coupling. The plasma frequency is Drude's, unscreened. All electrons are taken to have one mean free path λ, which isn't calculated. Correlations that make electrons heavier are left out."], "structure": {"cell": {"a": 4.535, "c": 10.163}, "sites": [["Ba", "2g", 0, 0.5, 0.2535], ["Pd", "1a", 0, 0, 0], ["Pt", "1b", 0.5, 0.5, 0], ["Pt", "2g", 0, 0.5, 0.6193], ["Ge", "1c", 0.5, 0.5, 0.5], ["Ge", "1d", 0, 0, 0.5], ["Ge", "2g", 0, 0.5, 0.8807]], "relaxed_in": "r²SCAN", "starting_structure": "a calculated one from the Alexandria database"}, "values": {"plasma_frequency_eV": 4.09, "rms_fermi_velocity_1e5_m_per_s": 5.22, "resistivity_times_mean_free_path_1e-16_ohm_m2": 16.2, "lowest_plasma_frequency_eV": 2.63, "highest_plasma_frequency_eV": 4.65, "resistivity_times_mean_free_path_along_best_axis_1e-16_ohm_m2": 12.1, "resistivity_times_mean_free_path_along_worst_axis_1e-16_ohm_m2": 50.9}, "ground_state": {"method": "r²SCAN", "program": "dft", "energy_above_hull_meV_per_atom": 27, "magnetic_order": "none"}, "notes_on_the_results": {"notes": ["The plasma frequency is 4.65 eV in the ab plane and 2.63 along c, with a root mean square of 4.09. On their own k-mesh, these sums have 0.49 states per eV and atom at the Fermi level.", "The resistivity times λ is 12.1 × 10⁻¹⁶ Ω m² in the ab plane and 50.9 along c, with a harmonic mean of 16.2."]}, "run_times": {"this_property": ["r²SCAN single point with band energies (10 atoms, 216 k-points, bands at 50 k-points): 34 s on 4 vCPUs (AMD EPYC).", "r²SCAN single point with band energies, 4 runs (10 atoms, 216 k-points): from 13 s (bands at 105 k-points) to 39 s (bands at 320 k-points) on 16 vCPUs (AMD EPYC), summing to 1.9 min.", "BoltzTraP2, band interpolation and Boltzmann transport, 3 runs (10 atoms, 7 bands): from 5 s (50 irreducible k-points) to 9 s (252 irreducible k-points) on 4 vCPUs (AMD EPYC), summing to 21 s.", "Together these used 35 vCPU-minutes."]}}